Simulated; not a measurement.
{"defect": "a dangling bond on O, backed by two Al", "passivant": "H", "place": "1.7 Å into the amorphous Al₂O₃ from interface 1, monolayer MoS₂ under amorphous Al₂O₃", "stack": "amorphous Al₂O₃ on monolayer MoS₂", "series": ["one dangling bond's passivants (at H203, a dangling bond on O, backed by two Al) in a stack of amorphous Al₂O₃ on monolayer MoS₂, by the passivant", "H on the dangling bonds in a stack of amorphous Al₂O₃ on monolayer MoS₂"], "model": "The clean cell has 210 atoms and is 12.7 × 11.0 Å in the plane. It repeats 6 Å of monolayer MoS₂ and 13 Å of amorphous Al₂O₃, with no vacuum. The periodic stack alternates unstrained monolayer MoS₂ with amorphous Al₂O₃, whose outermost O atoms are 11 Å apart, across van der Waals gaps. The oxide's faces have 2.9 hydroxyl groups per nm². The oxide was melted and quenched alone, between flat walls, on the learned potential NEP89, and then annealed on the learned potential PET-MAD, while a restraint kept the film from polarising along the normal. This one was chosen from 8 that r²SCAN+rVV10 relaxed, by their energies, gaps, built-in fields and odd coordinations. r²SCAN+rVV10 aged it by keeping whichever of 168 local disturbances lowered it, and relaxed its atoms and its period. It is one model of many possible local structures. The disorder of so small a cell leaves a built-in field of about 0.4 V/nm in the film, in HSE06, which shifts its levels with depth.", "method": "Plane-wave PAW DFT in our DFT code, with waves that fade out about a cutoff of 510 eV and end at 561, the one k-point (¼, ¼, ¼) and 0.01 eV of Gaussian smearing. The meta-GGA r²SCAN and the screened hybrid HSE06 each relaxed all the atoms, at a fixed lattice. In this stack r²SCAN has rVV10 and HSE06 has D3(BJ), and the others have no dispersion. In the model that corrects for periodic images, the sheet has its bulk crystal's permittivities over one layer's spacing, and a further 0.6 Å of vacuum, with smoothed edges, parts it from the insulator on each side. That width was fitted to the far atoms' potentials in 58 charged states of such stacks with glasses, and in five with h-BN. The learned potential PET-MAD, which knows no charge, relaxed 9 starts of the bare defect and 13 with the passivant, and proposed their forms. Rough neutral single points, and then the relaxed states' orbitals, suggested which charges could be stable with the Fermi level between about -0.6 and 3.7 eV on HSE06's scale below. No charge past ±4 was tried, nor past ±2 in a cell that differs from the clean one only by an O atom or an added H. r²SCAN relaxed the likeliest forms, and any that were built by rule, with the charge 0 or −1 when bare and 0 with the passivant. In each charge that the passivated one held, it also relaxed any new form among the lowest two that another learned potential found from those forms and 32 or more distortions. HSE06 relaxed the lowest of them, and further starts. Each charge's lowest state was then solved again with a free spin and a search for lower electronic states. A charge counts only if it stays at the defect, and its periodic images are removed by this study's own solution of Komsa and Pasquarello's model for layered dielectrics. The single points are only of the charges that HSE06 holds. So small a cell can't show a shallow level. A layer's band edges are calculated apart, in the same functional on a k-mesh, and lined up by the potential at its inner atoms. They are the bulk material's, and lack a thin layer's confinement, though a monolayer's are those of the lone sheet. A crystal's have r²SCAN's shift from spin–orbit coupling, which nothing else has, and a glass's lie in the tails of its bands. No energy has vibrations or temperature.", "known_errors": "Against 10 measured activation energies of H₂'s reaction with dangling bonds and of the H's loss, with zero-point terms, HSE06 was 0.35 eV off on average (16% of their size). That missed our marks, but beat predicting no change between like cases. The others' mean misses were: HISS 0.36 eV (17%), r²SCAN 0.39 eV (18%). At the Si and Ge of a channel, its barriers counted from H₂ in the gas were on average 0.33 eV too low (21%), and its energies to free an H atom 0.48 eV too high (18%). Some of the measured barriers count from H₂ dissolved in the oxide, which could move that first error by 0.1 eV (6%) either way. Those are all in Si, SiGe, SiC or SiO₂, and no other material's, passivant's or step's energy was checked. r²SCAN's anharmonic X–H stretches were on average 2.6% from 12 measured ones, some of them on free surfaces. That failed our check, as it did no better between like cases than predicting no change. Against 10 measured levels of dangling bonds at Si and SiC under SiO₂, HSE06 was 0.58 eV off on average (28% of the gap). That failed our check, as it did no better between like cases than predicting no change. On Si its +1/0 levels were on average 0.31 eV too low (28%), and its 0/−1 levels 0.13 eV too high (12%). On SiC those of a C adatom over a second-layer C, which may not be the measured centre, were 2.01 eV too high (62%). Against 46 measured levels of main-group defects in bulk crystals, placed in the middle of such stacks' channels, HSE06 gave a value for 43, and was 0.13 eV off on average (7% of the gap). That missed our marks, but beat predicting no change between like cases. Against 24 measured levels of transition metals placed likewise, HSE06 was 0.18 eV off on average (13% of the gap). That passed our check. Against 9 measured levels in insulators, which are less surely assigned, HSE06 gave a value for 7, and was 0.54 eV off on average (8% of the insulator's calculated gap), mostly too low. That missed our marks, but beat predicting no change between like cases. Against 36 measured valence offsets at insulators, HSE06 was 0.73 eV off on average (36% of their size), mostly too low. That missed our marks, but beat predicting no change between like cases. HSE06's isotropic hyperfine couplings were a median of 22% from 9 measured ones. That missed our marks, but beat predicting no change between like cases. This stack's HSE06 barrier for holes from MoS₂ into amorphous Al₂O₃, as a mean over its interfaces, is 2.48 eV (75%) under one laboratory's measurement, which was probably on sapphire. A 4×4 k-mesh moved r²SCAN's formation energies of seven defects by up to 0.03 eV (about 1%) in a stack on Si that is 12 Å wide, and a Si vacancy's by 0.18 eV (about 5%) in one of 11 Å. The search for forms had one round unless the method says two, and it can miss a lower one, above all in a glass. After one round, a harder search put some charge over 0.1 eV lower in r²SCAN in 18 of 70 random defects, by 0.55 eV on average (19% of those formation energies) and up to 1.3. After two, a third round did so in 8 of 50 others, by 0.47 eV on average (23% of those formation energies) and up to 1.0. A state with fewer than two unpaired electrons had our DFT code's light search for lower electronic states, and its standard one lowered none of 180 such states. In 139 defects, VASP's r²SCAN levels on the same structures differed by 0.02 eV on average (0.8% of the first layer's HSE06 gap). In 73 cases drawn at random, a wider search from another seed found a passivated form over 0.1 eV lower in r²SCAN for 21, by up to 3.44 eV (74% of its binding energy). In 69 cases, VASP's r²SCAN binding energy on the same structures differed by 0.03 eV on average (0.5%).", "notes": ["The passivated site is the clean stack's own, which was built round this H.", "In each charge the search preferred forms in which the passivant stays as a cap on that atom. One with other bonds can be lower.", "The lone interstitial: In HSE06's charge +1 it brings the new bonds Al65–O159 and O173–H211.", "Bare: The defect may have further levels in its own layer's wider gap, since a charge whose orbital lies in the bands of monolayer MoS₂ can't be kept on it here.", "Bare: A level within about 1 eV of an edge of amorphous Al₂O₃ may be that of a carrier which the glass traps by itself, beside the defect.", "With the passivant: No other charge was run, as no form had an orbital at the defect that could take one in that range. This cell can't show a shallow level.", "With the passivant: The defect may have further levels in its own layer's wider gap, since a charge whose orbital lies in the bands of monolayer MoS₂ can't be kept on it here."], "conventions": "Edges, levels and orbitals count from each functional's own valence edge of monolayer MoS₂, where that layer comes nearest to the bare defect, though a lone interstitial inside that layer counts from the edge at its own place. A built-in field makes that edge vary with depth, which moves any energy that changes the charge. A binding energy is what it takes to remove the passivant, and a reaction energy is negative where passivation gives energy off. An energy at an edge or at mid-gap has the Fermi level there in monolayer MoS₂, and each defect in its lowest held charge. Atoms keep their numbers in the clean stack, added ones follow those, and z runs across the layers. Each near atom is at its periodic image nearest the defect, so a bond may cross the cell's edge. An IAO charge is an atom's charge in our DFT code's intrinsic atomic orbitals.", "band_edges_eV": {"HSE06": {"monolayer MoS₂": {"valence": 0.0, "conduction": 2.12}, "amorphous Al₂O₃": {"valence": -0.62, "conduction": 4.82}}, "HISS": {"monolayer MoS₂": {"valence": 0.0, "conduction": 2.14}, "amorphous Al₂O₃": {"valence": -1.14, "conduction": 5.37}}, "TASK": {"monolayer MoS₂": {"valence": 0.0, "conduction": 1.76}, "amorphous Al₂O₃": {"valence": -0.11, "conduction": 6.01}}, "r²SCAN": {"monolayer MoS₂": {"valence": 0.0, "conduction": 1.73}, "amorphous Al₂O₃": {"valence": -0.1, "conduction": 4.2}}}, "binding_energy_eV": {"against a free H atom": {"with both in charge 0": {"HSE06": 5.57, "HISS": 5.57}, "at the valence edge": {"HSE06": 5.57, "HISS": 5.57, "r²SCAN": 5.3}, "at mid-gap": {"HSE06": 4.65, "HISS": 4.78, "r²SCAN": 4.44}, "at the conduction edge": {"HSE06": 3.59, "HISS": 3.7, "r²SCAN": 3.57}}, "against interstitial H, as found at one place 6.5 Å into the amorphous Al₂O₃": {"at the valence edge, where HSE06 gives that the charge +1": {"HSE06": 1.34, "r²SCAN": 1.47}, "at mid-gap, where HSE06 gives that the charge +1": {"HSE06": 1.49, "r²SCAN": 1.47}, "at the conduction edge, where HSE06 gives that the charge +1": {"HSE06": 1.49, "r²SCAN": 1.47}}}, "reaction_energy_at_mid-gap_eV": {"exchanging atoms with H₂ molecules": {"HSE06": -2.38, "HISS": -2.51, "r²SCAN": -2.1}}, "effect on the gap of monolayer MoS₂": {"bare, it has a deep level in the gap; with the passivant, it is neutral across the gap": ["HSE06", "HISS"], "bare, it has the charge −1 across the gap, as a fixed charge or an ionised acceptor; with the passivant, it is neutral across the gap": ["r²SCAN"]}, "lowest_held_charges_as_the_Fermi_level_rises_through_that_gap": {"bare": {"HSE06": ["0", "−1"], "HISS": ["0", "−1"], "TASK": ["−1"], "r²SCAN": ["−1"]}, "passivated": {"HSE06": ["0"], "HISS": ["0"], "r²SCAN": ["0"]}}, "charge_transition_levels_eV": {"bare": {"0/−1": {"HSE06": 0.14, "HISS": 0.28, "TASK": -0.03}}, "passivated": "No deep level was found."}, "agreement_of_the_functionals": {"spread_of_the_binding_energy_at_mid-gap": "0.34 eV, or 7% of HSE06's binding energy", "all_give_the_reaction_with_the_elements_one_sign": true, "all_give_one_effect_on_the_gap": false}, "bare_at_mid-gap_in_HSE06": [{"charge": "−1", "net_spin_moment_mu_B": 0, "atoms": [{"atom": "O199", "bonds_angstrom": {"Al49": 1.704, "Al64": 1.712}, "bond_angles_degrees": [110.8], "iao_charge": -0.97, "iao_charge_in_the_clean_stack": -0.79}], "largest_move_of_a_host_atom_angstrom": {"within 5 Å": 0.33, "beyond": 0.18}, "localised_orbitals": [{"eV": -0.24, "spin": "both", "filling": 1.0, "share_on_the_near_atoms": 0.69, "largest_shares": {"O199": 0.46, "O136": 0.13}}], "included_correction_for_periodic_images_eV": 0.13}], "passivated_in_HSE06": [{"charge": "0", "net_spin_moment_mu_B": 0, "atoms": [{"atom": "O199", "bonds_angstrom": {"H203": 0.958, "Al49": 1.795, "Al64": 1.863}, "bond_angles_degrees": [112.3, 117.9, 123.2], "iao_charge": -0.79, "iao_charge_in_the_clean_stack": -0.79}, {"atom": "H203", "bonds_angstrom": {"O199": 0.958}, "iao_charge": 0.41, "iao_charge_in_the_clean_stack": 0.41}], "distances_across_the_defect_angstrom": {"O199–H203": 0.96}, "largest_move_of_a_host_atom_angstrom": {"within 5 Å": 0.01, "beyond": 0.03}, "included_correction_for_periodic_images_eV": 0.0, "near_atoms_angstrom": {"H203": [-0.2, 0.17, -0.4], "O199": [0.2, -0.17, 0.4], "Al49": [-0.71, -0.41, 1.93], "Al64": [2.0, 0.22, 0.7], "O136": [2.13, 1.69, -0.14], "S30": [0.65, -0.07, -2.84], "O129": [1.62, 0.11, 2.46], "O126": [-2.43, -0.74, 1.66], "O119": [0.11, -1.77, 2.69], "O168": [3.09, -1.18, 0.37], "O149": [-1.23, 0.76, 3.16], "S18": [-2.52, -0.08, -2.83], "O158": [-2.63, 2.75, 0.54], "O152": [1.31, -3.67, 0.19], "S33": [-0.93, 2.67, -2.83], "Al63": [2.75, -2.94, 0.75], "S46": [-0.93, -2.82, -2.83], "Al87": [1.97, -1.52, 3.34], "Al99": [2.53, 1.46, 3.2]}}], "hydrogen's_vibrations_in_r²SCAN": {"charge": "0", "stretches_with_only_that_bond's_atoms_moving_per_cm": [{"bond": "O199–H203", "length_angstrom": 0.962, "with_H": {"harmonic": 3806, "anharmonic_fundamental": 3632}, "with_D": {"harmonic": 2771, "anharmonic_fundamental": 2678}}], "harmonic_modes_of_its_H_with_all_other_atoms_held_per_cm": [321, 873, 3696], "their_zero_point_energy_eV": {"H": 0.303, "D": 0.214}}, "run_times": ["r²SCAN relaxation in our DFT code, 31 runs (209 to 211 atoms): 71 to 1,957 s each on 16 vCPUs (AMD EPYC, AMD EPYC 9755, AMD EPYC 9R45, Intel Xeon, Intel Xeon 6975P-C).", "search of the defect's forms with the learned potential PET-MAD, 4 runs (209 to 211 atoms): 174 to 368 s each on 16 vCPUs (AMD EPYC, Intel Xeon).", "r²SCAN single point with a search for lower states in our DFT code, 5 runs (209 to 211 atoms): 210 to 626 s each on 16 vCPUs (AMD EPYC, AMD EPYC 9755, Intel Xeon).", "r²SCAN rough single points on the proposed forms in our DFT code, 10 runs (209 to 211 atoms): 56 to 134 s each on 16 vCPUs (AMD EPYC, AMD EPYC 9755, Intel Xeon, Intel Xeon 6975P-C).", "HSE06 relaxation in our DFT code, 6 runs (210 to 211 atoms): 351 to 791 s each on 16 vCPUs (AMD EPYC, Intel Xeon).", "HSE06 single point with a search for lower states in our DFT code, 3 runs (209 to 210 atoms): 40 to 51 s each on one H200.", "HSE06 relaxation in our DFT code, 3 runs (209 atoms): 23 to 43 s each on one H200.", "HISS single point with a search for lower states in our DFT code, 3 runs (209 to 210 atoms): 59 to 93 s each on one H200.", "TASK single point with a search for lower states in our DFT code, 3 runs (209 to 210 atoms): 138 to 315 s each on 16 vCPUs (AMD EPYC).", "relaxations with a learned potential, and not DFT, 5 runs (210 to 211 atoms): 7 to 14 s each on one shared H100.", "HSE06 single point with a search for lower states in our DFT code, 3 runs (210 to 211 atoms): 1,162 to 1,281 s each on 16 vCPUs (AMD EPYC).", "HISS single point with a search for lower states in our DFT code (210 atoms): 6,090 s on 16 vCPUs (Intel Xeon).", "r²SCAN displacements of hydrogen in our DFT code (210 atoms): 887 s on 16 vCPUs (Intel Xeon)."]}